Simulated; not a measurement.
{"defect": "a dangling bond on Ge, backed by three Ge", "passivant": "F", "place": "0.4 Å into the Ge from interface 1, the upper (001) face of Ge under HfO₂", "stack": "HfO₂ on Ge(001)", "series": ["one dangling bond's passivants (at H94, a dangling bond on Ge, backed by three Ge) in a stack of HfO₂ on Ge(001), by the passivant", "F on the dangling bonds in a stack of HfO₂ on Ge(001)"], "model": "The clean cell has 215 atoms and is 11.4 × 11.4 Å in the plane. It repeats 15 Å of Ge and 13 Å of amorphous HfO₂, with no vacuum. The cell is a periodic stack of 15 Å of Ge(001), at its own r²SCAN lattice in the plane, and 13 Å of amorphous HfO₂, of about 10.0 g/cm³. The channel's two faces have 24 Ge–O and 4 Ge–H bonds, and 2 Ge–Ge between their own atoms. The film has just enough oxygen to close every shell. The learned potentials NEP89 and PET-MAD melted the film and cooled it over about 160 ps, with restraints that kept the faces' chosen bonds, the layers and a small dipole, and kept it from crystallising. It was chosen from several such quenches for a clean gap and a weak field in the channel, in r²SCAN. r²SCAN made and undid 12 defects in it, to let it settle, and relaxed its atoms and its period. A real interface has many local structures, and this is only one model.", "method": "Plane-wave PAW DFT in our DFT code, with waves that fade out about a cutoff of 510 eV and end at 561, the one k-point (¼, ¼, ¼) and 0.01 eV of Gaussian smearing. The meta-GGA r²SCAN and the screened hybrid HSE06 each relaxed all the atoms, at a fixed lattice. The learned potential PET-MAD, which knows no charge, relaxed 10 starts of the bare defect and 70 with the passivant, and proposed their forms. Rough neutral single points, and then the relaxed states' orbitals, suggested which charges could be stable with the Fermi level between about -1.6 and 2.5 eV on HSE06's scale below. No charge past ±4 was tried, nor past ±2 in a cell that differs from the clean one only by an O atom or an added H. r²SCAN relaxed the likeliest forms, and any that were built by rule, with the charge +1, 0 or −1 when bare and 0 with the passivant. In each charge that the passivated one held, it also relaxed any new form among the lowest two that another learned potential found from those forms and 32 or more distortions. For the passivated defect that search had two rounds, whose starts and forms are counted together, repeats included. The second had more and other distortions, and handed up to twice as many forms to r²SCAN. HSE06 relaxed the lowest of them, and further starts. Each charge's lowest state was then solved again with a free spin and a search for lower electronic states. A charge counts only if it stays at the defect, and its periodic images are removed by this study's own solution of Komsa and Pasquarello's model for layered dielectrics. The single points are only of the charges that HSE06 holds. So small a cell can't show a shallow level. A layer's band edges are calculated apart, in the same functional on a k-mesh, and lined up by the potential at its inner atoms. They are the bulk material's, and lack a thin layer's confinement, though a monolayer's are those of the lone sheet. A crystal's have r²SCAN's shift from spin–orbit coupling, which nothing else has, and a glass's lie in the tails of its bands. No energy has vibrations or temperature.", "known_errors": "Against 10 measured activation energies of H₂'s reaction with dangling bonds and of the H's loss, with zero-point terms, HSE06 was 0.35 eV off on average (16% of their size). That missed our marks, but beat predicting no change between like cases. The others' mean misses were: HISS 0.36 eV (17%), r²SCAN 0.39 eV (18%). At the Si and Ge of a channel, its barriers counted from H₂ in the gas were on average 0.33 eV too low (21%), and its energies to free an H atom 0.48 eV too high (18%). Some of the measured barriers count from H₂ dissolved in the oxide, which could move that first error by 0.1 eV (6%) either way. Those are all in Si, SiGe, SiC or SiO₂, and no other material's, passivant's or step's energy was checked. r²SCAN's anharmonic X–H stretches were on average 2.6% from 12 measured ones, some of them on free surfaces. That failed our check, as it did no better between like cases than predicting no change. Against 10 measured levels of dangling bonds at Si and SiC under SiO₂, HSE06 was 0.58 eV off on average (28% of the gap). That failed our check, as it did no better between like cases than predicting no change. On Si its +1/0 levels were on average 0.31 eV too low (28%), and its 0/−1 levels 0.13 eV too high (12%). On SiC those of a C adatom over a second-layer C, which may not be the measured centre, were 2.01 eV too high (62%). Against 46 measured levels of main-group defects in bulk crystals, placed in the middle of such stacks' channels, HSE06 gave a value for 43, and was 0.13 eV off on average (7% of the gap). That missed our marks, but beat predicting no change between like cases. Against 24 measured levels of transition metals placed likewise, HSE06 was 0.18 eV off on average (13% of the gap). That passed our check. Against 9 measured levels in insulators, which are less surely assigned, HSE06 gave a value for 7, and was 0.54 eV off on average (8% of the insulator's calculated gap), mostly too low. That missed our marks, but beat predicting no change between like cases. Against 36 measured valence offsets at insulators, HSE06 was 0.73 eV off on average (36% of their size), mostly too low. That missed our marks, but beat predicting no change between like cases. HSE06's isotropic hyperfine couplings were a median of 22% from 9 measured ones. That missed our marks, but beat predicting no change between like cases. This stack's HSE06 barrier for holes from Ge into amorphous HfO₂, as a mean over its interfaces, is 0.86 eV (32%) under the median of 6 laboratories' measurements, which span 0.6 eV. This stack's HSE06 barrier for electrons from Ge into amorphous HfO₂, as a mean over its interfaces, is 1.05 eV (53%) over the median of 3 laboratories' measurements. A 4×4 k-mesh moved r²SCAN's formation energies of seven defects by up to 0.03 eV (about 1%) in a stack on Si that is 12 Å wide, and a Si vacancy's by 0.18 eV (about 5%) in one of 11 Å. The search for forms had one round unless the method says two, and it can miss a lower one, above all in a glass. After one round, a harder search put some charge over 0.1 eV lower in r²SCAN in 18 of 70 random defects, by 0.55 eV on average (19% of those formation energies) and up to 1.3. After two, a third round did so in 8 of 50 others, by 0.47 eV on average (23% of those formation energies) and up to 1.0. A state with fewer than two unpaired electrons had our DFT code's light search for lower electronic states, and its standard one lowered none of 180 such states. In 139 defects, VASP's r²SCAN levels on the same structures differed by 0.02 eV on average (0.8% of the first layer's HSE06 gap). In 73 cases drawn at random, a wider search from another seed found a passivated form over 0.1 eV lower in r²SCAN for 21, by up to 3.44 eV (74% of its binding energy). In 69 cases, VASP's r²SCAN binding energy on the same structures differed by 0.03 eV on average (0.5%).", "notes": ["The stack was built round an H atom at this site, so a larger passivant may have less room than one that was there as the insulator grew.", "In each charge the search preferred forms in which the passivant stays as a cap on that atom. One with other bonds can be lower.", "The lone interstitial: In HSE06's charge +1 it brings the new bonds Ge34–F216, Ge42–F216, O103–Hf199, Hf119–O148, Hf131–O198, Hf162–O178 and Hf166–O173. In HSE06's charge −1 it makes no bond. In charge +1 the atoms ended in different forms in HSE06 and r²SCAN, so part of their difference is one of structure.", "Bare: In r²SCAN charge +1 lies 1.03 eV lower, by its relaxation alone, once the defect has moved to a site nearby, which isn't counted here.", "Bare: In charge −1 the atoms ended in different forms in HSE06 and r²SCAN, so part of their difference is one of structure.", "Bare: At a level outside the gap of Ge, one of the two charges would in time give its carrier to those bands. It stays at the defect here, since this thin cell's gap is wider or its own atoms hold it.", "With the passivant: No other charge was run, as no form had an orbital at the defect that could take one in that range. This cell can't show a shallow level.", "With the passivant: The defect may have further levels in its own layer's wider gap, since a charge whose orbital lies in the bands of Ge can't be kept on it here."], "conventions": "Edges, levels and orbitals count from each functional's own valence edge of Ge, where that layer comes nearest to the bare defect, though a lone interstitial inside that layer counts from the edge at its own place. A built-in field makes that edge vary with depth, which moves any energy that changes the charge. A binding energy is what it takes to remove the passivant, and a reaction energy is negative where passivation gives energy off. An energy at an edge or at mid-gap has the Fermi level there in Ge, and each defect in its lowest held charge. Atoms keep their numbers in the clean stack, added ones follow those, and z runs across the layers. Each near atom is at its periodic image nearest the defect, so a bond may cross the cell's edge. An IAO charge is an atom's charge in our DFT code's intrinsic atomic orbitals.", "band_edges_eV": {"HSE06": {"Ge": {"valence": 0.0, "conduction": 0.67}, "amorphous HfO₂": {"valence": -1.88, "conduction": 3.67}}, "HISS": {"Ge": {"valence": 0.0, "conduction": 0.93}, "amorphous HfO₂": {"valence": -2.2, "conduction": 4.16}}, "TASK": {"Ge": {"valence": 0.0, "conduction": 0.73}, "amorphous HfO₂": {"valence": -1.46, "conduction": 3.86}}, "r²SCAN": {"Ge": {"valence": 0.0, "conduction": 0.26}, "amorphous HfO₂": {"valence": -1.35, "conduction": 3.1}}, "G₀W₀ from HSE06, in the bulk crystal, on HSE06's scale, with no like correction to the defect's levels": {"known_error": "G₀W₀'s edges aren't shown to be better than the hybrids'.", "Ge": {"valence": -0.51, "conduction": 0.27}}}, "binding_energy_eV": {"against a free F atom": {"with both in charge 0": {"HSE06": 4.97, "r²SCAN": 5.1}, "at the valence edge": {"HSE06": 4.97, "r²SCAN": 5.02}, "at mid-gap": {"HSE06": 4.71, "r²SCAN": 4.89}, "at the conduction edge": {"HSE06": 4.38, "r²SCAN": 4.76}}, "against interstitial F, as found at one place 7.1 Å into the Ge": {"at the valence edge, where HSE06 gives that the charge +1": {"HSE06": 2.59, "r²SCAN": 2.29}, "at mid-gap, where HSE06 gives that the charge −1": {"HSE06": 2.13, "r²SCAN": 2.02}, "at the conduction edge, where HSE06 gives that the charge −1": {"HSE06": 1.47, "r²SCAN": 1.76}}}, "reaction_energy_at_mid-gap_eV": {"exchanging atoms with F₂ molecules": {"HSE06": -3.93, "r²SCAN": -4.04}, "from HF, giving off 1/2 H₂": {"HSE06": -1.03, "r²SCAN": -1.22}}, "effect on the gap of Ge": {"bare, it has a deep level in the gap; with the passivant, it is neutral across the gap": ["HSE06"], "bare, it has the charge −1 across the gap, as a fixed charge or an ionised acceptor; with the passivant, it is neutral across the gap": ["r²SCAN"]}, "lowest_held_charges_as_the_Fermi_level_rises_through_that_gap": {"bare": {"HSE06": ["0", "−1"], "HISS": ["0", "−1"], "TASK": ["0", "−1"], "r²SCAN": ["−1"]}, "passivated": {"HSE06": ["0"], "r²SCAN": ["0"]}}, "charge_transition_levels_eV": {"bare": {"+1/0": {"HSE06": -0.27, "HISS": -0.1, "TASK": -0.35, "r²SCAN": -0.53}, "0/−1": {"HSE06": 0.08, "HISS": 0.35, "TASK": 0.07, "r²SCAN": -0.08}}, "passivated": "No deep level was found."}, "agreement_of_the_functionals": {"spread_of_the_binding_energy_at_mid-gap": "0.18 eV, or 4% of HSE06's binding energy", "all_give_the_reaction_with_the_elements_one_sign": true, "all_give_one_effect_on_the_gap": false}, "bare_at_mid-gap_in_HSE06": [{"charge": "−1", "net_spin_moment_mu_B": 0, "atoms": [{"atom": "Ge83", "bonds_angstrom": {"Ge80": 2.498, "Ge73": 2.507, "Ge86": 2.54}, "bond_angles_degrees": [94.1, 97.2, 98.4], "iao_charge": -0.04, "iao_charge_in_the_clean_stack": 0.07}, {"atom": "O111", "bonds_angstrom": {"Hf129": 1.991, "Hf142": 2.054}, "bond_angles_degrees": [159.3], "iao_charge": -0.79, "iao_charge_in_the_clean_stack": -0.79}, {"atom": "Hf160", "bonds_angstrom": {"O176": 1.996, "O183": 2.012, "O208": 2.033, "O156": 2.069, "O207": 2.27, "O184": 2.302}, "iao_charge": 1.55, "iao_charge_in_the_clean_stack": 1.55}, {"atom": "Hf119", "bonds_angstrom": {"O159": 2.016, "O195": 2.026, "O204": 2.064, "O148": 2.119, "O151": 2.234, "O190": 2.252}, "iao_charge": 1.55, "iao_charge_in_the_clean_stack": 1.56}, {"atom": "O125", "bonds_angstrom": {"Hf122": 2.066, "Hf153": 2.153, "Hf166": 2.346, "Hf202": 2.774}, "bond_angles_degrees": [81.3, 84.4, 100.4, 105.4, 124.0, 154.2], "iao_charge": -0.79, "iao_charge_in_the_clean_stack": -0.79}, {"atom": "O192", "bonds_angstrom": {"Hf153": 1.925, "Hf123": 1.997}, "bond_angles_degrees": [130.5], "iao_charge": -0.74, "iao_charge_in_the_clean_stack": -0.8}, {"atom": "Hf153", "bonds_angstrom": {"O192": 1.925, "O156": 2.096, "O178": 2.147, "O125": 2.153, "O173": 2.235, "O204": 2.43, "O158": 2.447}, "iao_charge": 1.54, "iao_charge_in_the_clean_stack": 1.56}, {"atom": "O198", "bonds_angstrom": {"Hf189": 2.018, "Hf202": 2.036, "Hf131": 2.276}, "bond_angles_degrees": [92.4, 104.3, 146.7], "iao_charge": -0.76, "iao_charge_in_the_clean_stack": -0.77}], "new_bonds_angstrom": {"O103–Hf199": 2.64, "Hf119–O148": 2.12, "Hf131–O198": 2.28}, "broken_bonds_angstrom": {"O111–Hf160": 3.09, "Hf119–O125": 2.98, "Hf119–O192": 3.19, "Hf153–O198": 2.97, "O176–Hf199": 2.97}, "largest_move_of_a_host_atom_angstrom": {"within 5 Å": 0.49, "beyond": 0.71}, "included_correction_for_periodic_images_eV": 0.01}], "passivated_in_HSE06": [{"charge": "0", "net_spin_moment_mu_B": 0, "atoms": [{"atom": "F216", "bonds_angstrom": {"Ge83": 1.784}, "iao_charge": -0.54}, {"atom": "Ge83", "bonds_angstrom": {"F216": 1.784, "Ge73": 2.449, "Ge80": 2.451, "Ge86": 2.465}, "bond_angles_degrees": [93.2, 93.6, 108.3, 112.0, 113.5, 129.0], "iao_charge": 0.47, "iao_charge_in_the_clean_stack": 0.07}, {"atom": "Ge72", "bonds_angstrom": {"Ge77": 2.461, "Ge63": 2.479, "Ge62": 2.479}, "bond_angles_degrees": [93.4, 97.3, 103.2], "iao_charge": -0.21, "iao_charge_in_the_clean_stack": -0.01}, {"atom": "Ge80", "bonds_angstrom": {"O136": 1.755, "Ge83": 2.451, "Ge88": 2.55, "Ge67": 2.615}, "bond_angles_degrees": [97.0, 97.9, 111.1, 114.6, 118.3, 118.9], "iao_charge": 0.5, "iao_charge_in_the_clean_stack": -0.01}, {"atom": "Hf119", "bonds_angstrom": {"O192": 2.002, "O195": 2.011, "O159": 2.022, "O204": 2.053, "O151": 2.135, "O125": 2.426}, "iao_charge": 1.53, "iao_charge_in_the_clean_stack": 1.56}, {"atom": "O190", "bonds_angstrom": {"Hf177": 2.0, "Hf166": 2.065, "Hf134": 2.086}, "bond_angles_degrees": [108.8, 111.8, 126.2], "iao_charge": -0.74, "iao_charge_in_the_clean_stack": -0.81}, {"atom": "O125", "bonds_angstrom": {"Hf122": 2.021, "Hf153": 2.21, "Hf119": 2.426, "Hf202": 2.428}, "bond_angles_degrees": [83.7, 87.2, 88.6, 100.8, 151.3, 171.9], "iao_charge": -0.78, "iao_charge_in_the_clean_stack": -0.79}, {"atom": "Hf166", "bonds_angstrom": {"O167": 1.995, "O124": 2.021, "O190": 2.065, "O179": 2.105, "O170": 2.365, "O115": 2.403, "O204": 2.565}, "iao_charge": 1.57, "iao_charge_in_the_clean_stack": 1.58}], "new_bonds_angstrom": {"Ge80–O136": 1.76, "Ge83–F216": 1.78, "O115–Hf177": 2.49, "O125–Hf202": 2.43, "Hf166–O170": 2.36}, "broken_bonds_angstrom": {"Ge72–Ge80": 3.42, "Hf119–O190": 3.19, "O125–Hf166": 3.06, "O136–Hf177": 3.49, "O136–Hf205": 3.46, "O150–Hf202": 2.85, "O176–Hf199": 2.83}, "largest_move_of_a_host_atom_angstrom": {"within 5 Å": 1.44, "beyond": 0.86}, "included_correction_for_periodic_images_eV": -0.19, "near_atoms_angstrom": {"F216": [0.33, -0.31, 0.77], "Ge83": [-0.33, 0.31, -0.77], "Ge73": [1.63, -0.4, -2.05], "Ge86": [-2.18, -1.32, -0.82], "Ge80": [-0.43, 2.76, -0.8], "O174": [0.47, 1.44, 2.71], "O136": [0.77, 3.04, 0.45], "O97": [-2.69, -1.48, 0.86], "O120": [-2.59, 1.45, 1.47], "Ge82": [2.95, -1.92, -0.62], "O89": [1.84, -3.14, 0.23], "O181": [3.38, 1.2, 1.09], "Hf203": [2.12, 2.46, 1.96], "O146": [-0.68, -0.98, 3.71], "O211": [2.46, -1.11, 2.88], "Ge65": [0.32, -1.87, -3.5], "Hf197": [1.11, -0.12, 3.93], "O93": [3.77, -1.59, 0.88], "Ge72": [-2.24, 1.35, -3.33], "Ge77": [-3.77, -0.31, -2.34], "Hf122": [-1.28, -3.0, 3.4], "O115": [0.77, -3.35, 3.28], "Ge88": [-2.71, 3.88, -0.59], "Ge62": [-1.13, -0.33, -4.78], "Ge67": [0.3, 3.85, -3.06], "Hf202": [-2.17, -0.63, 5.23], "O124": [1.42, -1.51, 5.49], "Hf177": [0.67, 5.55, 2.88], "O125": [-1.36, -2.92, 5.42], "O167": [3.28, -3.27, 4.42], "O151": [-1.14, -5.06, 3.9], "Ge63": [-3.89, 2.41, -4.86], "Hf166": [1.64, -3.52, 5.52], "O190": [1.24, -5.39, 4.75], "Hf134": [2.71, 4.63, 5.42], "O159": [-1.58, 4.23, 6.72], "Hf119": [-1.71, -5.26, 5.95], "Hf153": [-1.47, -2.52, 7.59], "O195": [-3.36, -5.68, 4.88], "O170": [3.32, -2.78, 7.0], "O204": [-0.14, -4.54, 7.06], "O179": [2.32, -5.04, 6.8], "O192": [-2.79, -4.21, 7.27]}}], "higher_forms_with_the_passivant": {"charge 0": {"r²SCAN": [{"eV_higher": 0.81, "net_spin_moment_mu_B": 0, "new_bonds_angstrom": {"Ge83–F216": 1.81, "O103–Hf199": 2.56, "Hf131–O198": 2.32, "Hf162–O178": 2.7, "Hf166–O173": 2.45, "Hf203–F216": 2.33}, "broken_bonds_angstrom": {"O93–Hf137": 3.34, "Hf119–O192": 2.98, "Hf153–O198": 2.95, "O176–Hf199": 2.96}}, {"eV_higher": 0.98, "net_spin_moment_mu_B": 0, "new_bonds_angstrom": {"Ge83–F216": 1.81, "Ge86–O120": 1.84, "O116–Hf188": 2.41, "Hf131–O198": 2.31, "Hf203–F216": 2.3}, "broken_bonds_angstrom": {"Ge78–Ge86": 3.51, "Hf153–O198": 3.01}}]}}, "charges_tried_and_not_held_with_the_passivant": {"HISS": {"0": "the charge or a change of bonds went elsewhere in the stack"}}, "run_times": ["r²SCAN relaxation in our DFT code, 29 runs (214 to 216 atoms): 172 to 2,024 s each on 16 vCPUs (AMD EPYC, AMD EPYC 9755, Intel Xeon, Intel Xeon 6975P-C, Intel Xeon Platinum 8259CL, Intel Xeon Platinum 8488C).", "search of the defect's forms with the learned potential PET-MAD, 5 runs (214 to 216 atoms): 155 to 295 s each on 16 vCPUs (AMD EPYC, Intel Xeon).", "r²SCAN single point with a search for lower states in our DFT code, 8 runs (214 to 216 atoms): 225 to 693 s each on 32 vCPUs (AMD EPYC, AMD EPYC 9755, Intel Xeon).", "r²SCAN rough single points on the proposed forms in our DFT code, 7 runs (214 to 216 atoms): 81 to 509 s each on 16 vCPUs (AMD EPYC, Intel Xeon).", "HSE06 relaxation in our DFT code (215 atoms): 27 s on one H200.", "HSE06 single point with a search for lower states in our DFT code, 4 runs (214 to 215 atoms): 59 to 64 s each on one H200.", "HSE06 relaxation in our DFT code, 4 runs (214 to 215 atoms): 591 to 1,274 s each on 32 vCPUs (Intel Xeon).", "HISS single point with a search for lower states in our DFT code, 4 runs (214 to 215 atoms): 76 to 97 s each on one H200.", "TASK single point with a search for lower states in our DFT code, 4 runs (214 to 215 atoms): 187 to 608 s each on 32 vCPUs (AMD EPYC, Intel Xeon).", "relaxations with a learned potential, and not DFT, 6 runs (215 to 216 atoms): 5 to 11 s each on one shared H100.", "HSE06 single point with a search for lower states in our DFT code, 4 runs (215 to 216 atoms): 64 to 69 s each on one H100.", "HISS single point with a search for lower states in our DFT code (215 atoms): 1,338 s on 60 vCPUs (AMD EPYC).", "r²SCAN relaxation in our DFT code, 2 runs (215 to 216 atoms): 15 s each on one H100.", "HSE06 relaxation in our DFT code, 4 runs (216 atoms): 23 to 49 s each on one H100."]}